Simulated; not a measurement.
{"material": "amorphous Zr₅₄Ti₂₁Fe₁₈Ni₇", "nominal_atomic_percent": {"Fe": 18.0, "Ni": 7.0, "Ti": 21.0, "Zr": 54.0}, "how_its_cells_were_made": "The learned potential PET-OMat-S 1.0 cooled 6 melts of about 100 atoms (starting temperature 1600 to 1800 K) at 12 to 14 K/ps, with its pressure corrected to DFT's, to 45% of their starting temperature, and then to 300 K in a few ps. VASP, in r²SCAN at one k-point, with collinear spin from a ferromagnetic start, then relaxed each glass's atoms and volume at 0 K. So fast a quench leaves more disorder than a real glass has, and the composition may really crystallise or unmix.", "cell": "Number 4 of 5. One cell's values scatter about the glass's.", "atoms_in_the_cell": {"Fe": 18, "Ni": 7, "Ti": 21, "Zr": 54}, "structure": {"method": "A learned potential's quench, relaxed in r²SCAN by VASP.", "cubic_cell_side_angstrom": 12.326, "positions_angstrom": {"Fe": [[9.29, 8.86, 5.72], [8.51, 10.49, 1.49], [5.66, 7.54, 4.92], [1.62, 8.7, 6.11], [4.03, 10.51, 12.05], [3.76, 5.03, 12.28], [8.98, 1.73, 5.71], [9.91, 8.04, 1.15], [7.85, 8.69, 9.9], [4.07, 2.71, 5.72], [9.09, 0.08, 10.23], [9.28, 6.5, 5.54], [6.99, 4.28, 2.69], [5.71, 2.27, 9.39], [0.45, 0.02, 7.23], [3.3, 7.15, 9.75], [2.54, 8.56, 1.59], [3.06, 10.44, 3.7]], "Ni": [[2.7, 9.22, 8.23], [10.14, 3.21, 7.89], [12.17, 4.51, 3.31], [4.72, 10.6, 7.66], [11.9, 2.56, 11.61], [2.32, 1.43, 1.95], [6.69, 5.91, 7.04]], "Ti": [[2.39, 10.92, 6.0], [7.21, 5.65, 4.57], [11.47, 8.05, 6.27], [2.28, 10.91, 1.38], [6.48, 6.79, 9.59], [4.37, 4.91, 9.73], [7.72, 1.86, 8.05], [3.42, 8.06, 4.25], [5.5, 3.8, 7.3], [7.18, 1.64, 11.02], [4.76, 0.14, 10.43], [2.23, 1.41, 6.36], [1.98, 3.65, 0.89], [0.09, 8.35, 0.89], [9.94, 2.17, 10.18], [4.27, 2.74, 11.58], [1.49, 6.48, 5.4], [8.53, 6.06, 1.89], [3.55, 2.32, 8.79], [0.34, 10.02, 8.12], [8.59, 4.16, 6.45]], "Zr": [[4.28, 7.66, 12.1], [4.48, 3.47, 2.34], [5.22, 0.67, 6.98], [4.02, 0.56, 4.06], [9.62, 9.96, 11.51], [1.81, 3.38, 4.15], [7.07, 8.48, 7.12], [6.37, 4.87, 12.27], [9.08, 6.42, 11.29], [10.16, 9.79, 3.23], [10.95, 6.74, 3.56], [11.38, 11.03, 5.62], [6.74, 11.16, 12.09], [7.01, 11.85, 3.15], [9.43, 6.63, 8.14], [4.14, 7.25, 7.25], [2.49, 11.83, 8.9], [1.81, 9.52, 10.85], [0.81, 9.19, 3.6], [7.17, 11.42, 8.98], [7.63, 8.56, 3.62], [6.63, 2.5, 4.72], [11.91, 2.21, 1.77], [5.01, 9.35, 9.74], [9.87, 0.58, 3.47], [11.87, 11.88, 10.41], [11.59, 2.07, 5.44], [9.24, 3.65, 0.29], [4.33, 5.12, 4.88], [11.59, 4.93, 6.32], [10.2, 0.41, 7.87], [11.79, 11.24, 1.24], [7.71, 4.25, 9.45], [7.2, 8.27, 0.37], [0.33, 2.15, 8.57], [5.05, 9.72, 2.16], [7.21, 2.13, 1.61], [1.55, 6.47, 11.61], [4.62, 0.5, 1.09], [9.71, 9.76, 8.22], [9.53, 3.78, 3.57], [1.68, 3.77, 10.45], [1.89, 0.9, 11.76], [8.14, 11.46, 5.96], [11.22, 4.8, 9.79], [0.93, 0.16, 3.74], [1.05, 6.95, 8.34], [5.26, 10.11, 5.25], [5.37, 6.59, 2.37], [9.48, 0.48, 0.35], [2.33, 4.37, 7.28], [11.46, 7.91, 10.34], [11.58, 5.34, 0.73], [2.05, 6.11, 2.38]]}}, "density": {"method": "The volume that VASP's r²SCAN gave after the learned potential's quench.", "known_error": "Against 31 measured amorphous metals it was 3% high on average, and its root-mean-square error in a change was 9%.", "g_per_cm3": 6.52}}